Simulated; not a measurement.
{"formula": "La5W2O12", "space_group": "C2/m", "property": "electronic permittivity and Born charges", "method": {"name": "HSE06 perturbation theory, with the ions held, on the structure from r²SCAN+U (U = 3 eV on W), in its magnetic order", "program": "dft", "known_error": "In our tests of HSE06 on 15 magnetic insulators, beside four in which it gave no value or didn't finish, the electronic permittivity was typically 6% from the measured one, and no crystal's mean error was much over 10%, except in two compounds of Eu, whose values were 20 and 51% too high, but no tested crystal had a moment on a 4d or 5d metal."}, "notes": ["The indices and the reflectance, at normal incidence, hold well below the gap and above the vibrations, and the polarisability is by Clausius and Mossotti's relation. A single permittivity is a mean over directions, and the single index and the reflectance follow from the mean electronic permittivity. The principal indices are listed lowest first, and the birefringence is their spread.", "Tensors have x along a and y in the plane of a and b, and a Born tensor is that of the atom at its site's listed position, with a row for each direction of the field. An element's sites are numbered in the structure's order.", "The structure's stability wasn't tested in HSE06.", "The values leave out spin–orbit coupling.", "The remaining notes are on the crystal's structure and ground state.", "A U works against bonds between atoms of Mo or W, and favours moments in their place. There are such bonds in this crystal, whose energy above the hull may therefore be much too high, unless the competing phases have them too.", "r²SCAN+U can choose the wrong magnetic order, or give one to a crystal that really has none."], "caution": "Some of these results are doubtful; see the notes after them.", "structure": {"cell": {"a": 12.998, "b": 5.899, "c": 8.003, "beta": 107.92}, "sites": [["La", "2a", 0, 0, 0], ["La", "4i", 0.3106, 0, 0.1433], ["La", "4i", 0.3135, 0, 0.671], ["W", "4h", 0, 0.2149, 0.5], ["O", "4i", 0.0017, 0, 0.6963], ["O", "4i", 0.4998, 0, 0.335], ["O", "8j", 0.1572, 0.2512, 0.0798], ["O", "8j", 0.1555, 0.2503, 0.5754]], "relaxed_in": "r²SCAN+U (U = 3 eV on W)", "starting_structure": "a calculated one from the Alexandria database"}, "values": {"electronic_permittivity": 4.57, "refractive_index": 2.14, "principal_refractive_indices": [1.987, 2.097, 2.315], "birefringence": 0.328, "reflectance_below_the_gap": 0.131, "electronic_polarisability_Å3_per_formula_unit": 37.9, "electronic_permittivity_tensor": [[4.36, 0, 0.12], [0, 5.36, 0], [0.12, 0, 3.99]], "born_charges_e": [{"site": "La1", "mean": 4.51, "tensor": [[5.06, 0, 0.07], [0, 3.57, 0], [0.04, 0, 4.91]]}, {"site": "La2", "mean": 4.05, "tensor": [[3.6, 0, 0.58], [0, 4.18, 0], [0.25, 0, 4.38]]}, {"site": "La3", "mean": 4.2, "tensor": [[4.83, 0, -0.57], [0, 3.77, 0], [-0.29, 0, 4.01]]}, {"site": "W", "mean": 4.58, "tensor": [[5.67, 0, 0.76], [0, 4.76, 0], [0.87, 0, 3.32]]}, {"site": "O1", "mean": -1.74, "tensor": [[-1.25, 0, 0.68], [0, -0.86, 0], [0.66, 0, -3.12]]}, {"site": "O2", "mean": -2.83, "tensor": [[-2.5, 0, -0.18], [0, -4.24, 0], [-0.22, 0, -1.74]]}, {"site": "O3", "mean": -2.68, "tensor": [[-2.6, -0.11, -0.05], [-0.21, -2.82, -0.17], [0.04, -0.12, -2.61]]}, {"site": "O4", "mean": -2.59, "tensor": [[-3.84, 0.03, -0.6], [-2.19, -1.89, -0.6], [-0.69, 0.05, -2.03]]}]}, "ground_state": {"method": "r²SCAN+U", "program": "dft", "energy_above_hull_meV_per_atom": 29, "magnetic_order": "ferromagnetic", "kind_of_order_is_decided_in_this_method": false}, "notes_on_the_results": {"notes": ["Where the gap without exact exchange is narrow or closed, as it is here, HSE06's electronic permittivity can be far off.", "The remaining notes are on the crystal's structure and ground state.", "The lowest calculated mixture of competing phases rests on the fitted energy of W, with which that metal's compounds are usually off by 0.1 eV for each of its atoms, and seldom by over 0.3. Alloys and other metal-rich compounds of W are left out in r²SCAN+U, and one of them might lower the mixture.", "The magnetic order is undecided, since the lowest states are too close to rank with confidence.", "The gap depends on the order: in r²SCAN+U and on the same k-points, another state, with opposed spins and no net moment, has a gap that is 0.10 eV wider.", "Where a spin is spread over several atoms, as here, the gap in r²SCAN+U was mostly from a tenth to nearly all of HSE06's in our tests."]}, "run_times": {"this_property": ["HSE06 single point (19 atoms, 30 k-points, spin-polarised): 59 s on 16 vCPUs (AMD EPYC).", "HSE06 DFPT permittivity and Born charges with their ground state (19 atoms, 30 k-points, spin-polarised): 36 min on 32 vCPUs (AMD EPYC).", "Together these used 19 vCPU-hours."]}}